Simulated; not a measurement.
{"material": "amorphous Hf₇₃Si₂₇ oxynitride with 48% N", "nominal_atomic_percent": {"Hf": 27.94, "N": 29.63, "O": 32.1, "Si": 10.33}, "how_its_cells_were_made": "The learned potential PET-MAD-S 1.6 cooled 6 melts of about 102 atoms (starting temperature 4300 to 4500 K) at 95 to 99 K/ps, with its pressure corrected to DFT's, to 45% of their starting temperature, and then to 300 K in a few ps. VASP, in r²SCAN+rVV10 without spin, then relaxed each glass's atoms and volume at 0 K. Springs kept the hot anions from pairing. So fast a quench leaves more disorder than a real glass has, and the composition may really crystallise or unmix.", "cell": "Number 6 of 6. One cell's values scatter about the glass's.", "atoms_in_the_cell": {"Hf": 28, "N": 30, "O": 33, "Si": 11}, "structure": {"method": "A learned potential's quench, last relaxed in r²SCAN+rVV10 by our DFT code.", "cubic_cell_side_angstrom": 10.853, "positions_angstrom": {"Hf": [[10.85, 6.42, 6.11], [5.4, 3.95, 5.27], [10.12, 6.63, 0.06], [8.25, 7.78, 8.49], [2.72, 1.41, 2.03], [8.47, 7.86, 2.98], [10.4, 1.2, 3.77], [8.46, 10.1, 0.3], [6.25, 2.21, 7.8], [0.73, 9.32, 2.95], [5.04, 7.28, 7.59], [2.83, 4.44, 7.22], [9.09, 2.86, 10.38], [7.66, 4.44, 2.33], [8.84, 4.58, 7.9], [4.63, 4.63, 1.78], [2.38, 6.92, 1.93], [5.91, 7.28, 0.34], [9.36, 0.69, 7.86], [1.57, 1.46, 8.83], [1.21, 3.96, 0.55], [5.57, 4.67, 9.57], [7.38, 6.31, 5.64], [3.4, 7.01, 4.83], [2.37, 9.72, 7.18], [2.08, 4.19, 3.84], [2.74, 9.76, 10.4], [7.11, 9.86, 6.35]], "N": [[10.03, 2.79, 8.34], [3.67, 5.85, 8.76], [0.93, 5.34, 2.4], [1.49, 0.53, 0.1], [10.48, 10.09, 4.58], [6.42, 5.43, 0.98], [1.67, 2.8, 7.18], [2.76, 3.42, 1.92], [9.54, 0.75, 10.1], [2.05, 7.97, 3.71], [9.04, 9.49, 7.03], [5.59, 1.02, 9.3], [9.8, 1.84, 5.82], [0.51, 10.83, 7.38], [5.29, 5.83, 6.07], [6.29, 6.8, 9.29], [6.7, 0.47, 0.81], [9.87, 10.71, 1.78], [9.83, 6.7, 4.34], [10.25, 4.31, 6.08], [10.47, 7.79, 1.95], [4.94, 9.34, 10.54], [7.55, 4.03, 6.05], [9.01, 6.46, 7.02], [7.48, 0.81, 7.17], [2.95, 0.04, 8.7], [7.35, 3.6, 9.04], [5.07, 3.24, 0.15], [3.58, 5.7, 3.24], [6.88, 7.88, 6.8]], "O": [[1.34, 0.4, 2.95], [1.41, 6.23, 10.64], [5.6, 10.59, 4.84], [4.21, 0.67, 0.84], [1.17, 5.89, 8.01], [3.37, 7.97, 6.69], [1.92, 5.6, 5.56], [3.17, 0.01, 5.77], [9.48, 8.43, 10.15], [7.48, 8.39, 1.27], [3.45, 3.7, 5.31], [2.04, 3.19, 9.85], [2.17, 8.88, 1.26], [5.08, 8.03, 4.45], [10.23, 4.51, 10.71], [7.28, 6.4, 3.61], [9.15, 5.81, 1.87], [7.32, 9.65, 9.36], [5.88, 3.91, 3.29], [2.18, 8.24, 9.14], [8.88, 3.16, 3.7], [10.76, 2.37, 1.03], [5.21, 1.93, 5.91], [7.94, 3.02, 1.07], [0.9, 2.63, 3.97], [7.41, 9.2, 4.11], [4.77, 3.69, 7.82], [0.68, 8.38, 6.48], [4.05, 6.5, 0.77], [3.97, 1.33, 3.59], [5.17, 9.49, 2.39], [5.32, 9.59, 7.73], [8.89, 6.07, 9.45]], "Si": [[4.34, 0.83, 5.07], [2.18, 6.57, 9.13], [0.05, 2.88, 6.79], [5.38, 10.32, 1.03], [10.55, 9.69, 6.25], [5.58, 1.67, 0.02], [8.99, 3.34, 5.31], [5.75, 10.17, 9.19], [10.74, 0.75, 0.58], [10.5, 6.28, 2.85], [5.77, 9.29, 3.86]]}}, "density": {"method": "The volume that VASP's r²SCAN+rVV10 gave after the learned potential's quench.", "known_error": "It was 4% from the measured density (root mean square) in 45 oxide glasses and dense films.", "g_per_cm3": 8.13}, "thermal_conductivity": {"method": "Calculated by the harmonic theory of Allen and Feldman, in r²SCAN+rVV10 without spin, by our plane-wave PAW DFT code. That relaxed the cell's atoms again at its volume, to 0.003 eV/Å, and found its force constants by perturbation theory, at 500 eV and Γ. They were interpolated to 4×4×4 wavevectors, with the long-ranged forces of the Born charges. A mode's diffusivity sums its couplings to the others by the heat flux, and we gave that sum's delta function a Gaussian's standard deviation of 1.2 meV, which is four spacings of the lower half of the modes. The modes have Bose–Einstein statistics, and the structure is frozen at every temperature. Anharmonicity, the long free paths of sound waves, any electrons' heat and a film's interfaces are left out.", "known_error": "It usually reads low, and it failed its check on films. For about 55 bulk oxide glasses at room temperature, it gave a median 0.8 of the measured value, and 0.65 to 1.1 for eight in ten. About a quarter of those were measured as diffusivities, which we multiplied by our own heat capacities. For 19 oxide and nitride films the median was 0.8 too, but that range was 0.5 to 1.6, and it predicted the changes between one laboratory's films no better than assuming none. In–Zn and In–Ga–Zn oxides read 0.45 to 0.75, and no oxide of Hf or Zr could be checked. Other temperatures are nearly unchecked, and the cold values can be much lower still, as Si₃N₄'s was at 100 K.", "at_300_k_w_per_m_k": 0.703, "along_x_y_and_z_at_300_k_w_per_m_k": [0.674, 0.733, 0.702], "by_temperature_w_per_m_k": {"100 K": 0.342, "150 K": 0.467, "200 K": 0.567, "250 K": 0.644, "300 K": 0.703, "400 K": 0.781, "500 K": 0.826, "600 K": 0.854}}, "dielectric_response": {"method": "Perturbation theory in r²SCAN+rVV10 by our DFT code, on a shifted 2×2×2 mesh, with the ions' part from the harmonic modes at Γ. One soft mode can dominate that part in a cell.", "known_error": "These weren't themselves checked against measurements. In 356 oxide cells both constants were a median 2% above those of a method in VASP, whose static constant erred by about 25% against measured oxides. That one was 1.6 to 1.8 times too high for five of nine films with much La or Zr, and only 0.4 to 0.6 of the four highest measured constants, those of Nb₂O₅, SrTa₂O₆, LaLuO₃ and a bismuth borate.", "electronic_dielectric_constant": 5.18, "static_dielectric_constant": 20.5, "mean_born_charges_e": {"Hf": 4.9, "N": -3.05, "O": -2.52, "Si": 3.4}}, "run_times": ["r²SCAN+rVV10 relaxation, perturbation theory with a field and Allen–Feldman sums in our DFT code (102 atoms): 839 s on 16 vCPUs (AMD EPYC)."]}